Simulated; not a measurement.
{"subject": "Diffusion of one Hf adatom at a close-packed step of Cu(100)", "series": ["Adatoms at a close-packed step of Cu(100), in which the adatom changes", "Hf adatoms at a close-packed step of metals' fcc (100) faces, in which the substrate's metal changes"], "substrate": "The cell has Cu₈₀ and one adatom, in 10.07 × 11.54 Å at 84°, and is 22.9 Å high. It was cut from the fcc crystal (a = 3.561 Å in r²SCAN+rVV10), with close-packed rows along x, and its lowest 40 atoms are held. The slab is the vicinal (9 1 1) face, whose straight steps have no kinks and lie only four or five rows apart. The clean slab was relaxed in each semilocal method, also from one random shake, which found nothing lower by over 0.02 eV. No other reconstruction was tried, whatever the real face does.", "method": {"r²SCAN+rVV10": "Plane-wave PAW in the DFT code, with a cutoff of 450 eV (the middle of a smooth one), 3 × 3 k-points centred on Γ, Gaussian smearing of 0.15 eV extrapolated to zero, and a dipole correction. Spin is collinear, with a free moment. Each site and saddle is converged to 0.03 eV/Å on DFT's own forces, and each saddle's DFT curvature along its path is negative or nearly zero, unless a doubt says otherwise. Forces had an SCF tolerance of 1e-6 eV an atom, which is looser than the default. Each energy had the default, and the program's search for lower electronic states.", "PBEsol": "Converged in the same way at its own lattice constant (+0.1%), with a cutoff of 420 eV. Its points began at r²SCAN+rVV10's, and it had no search of its own for other sites or paths.", "RPBE": "Converged in the same way at its own lattice constant (+3.2%), with a cutoff of 420 eV. r²SCAN+rVV10's points didn't give its barriers, so it had a search of its own, from those paths.", "search": "The learned potential PET-MAD-S v1.6.0, corrected to this case's 26 r²SCAN+rVV10 points, proposed the structures. From 21 unlike places it found 4 sites and traced 4 paths between sites, and 1 exchange with one surface atom, of which DFT followed the lowest if it came within about 0.6 eV of the hops. Every energy here is DFT's, but which sites a saddle joins, and the stability of each point in other directions, rest on that corrected potential.", "left_out": "The energies have no zero-point or thermal part, and no spin–orbit coupling. The cell is neutral, and the surface has no defects but those named."}, "known_errors": ["Against 5 measured barriers along steps, r²SCAN+rVV10's median error is 35% (0.27 eV), and against 10 measured Ehrlich–Schwoebel barriers it is 0.15 eV (120% of their mean size), with 0.68 eV the worst. PBEsol's are 39% and 136%, and RPBE's 30% and 98%. Always guessing the median measured value would err by 18% and 0.05 eV (44%), so both miss our marks. It was noticed afterwards that one measured descent probably counts from a trap at the step's brink. Counted so, r²SCAN+rVV10's median error falls to 0.10 eV (85%), which still misses. Real steps have kinks, at which descent can be easier. On flat faces, mostly of metals, r²SCAN+rVV10's barriers have a median error of 26% against 87 measurements, which misses our mark of 20%.", "Against 26 measured adsorption energies of metal atoms, nearly all on metals, r²SCAN+rVV10's median error is 26% (0.53 eV; always guessing the measured median gives 15%), and it binds too strongly in 21. That misses our mark of 10%.", "A harder search from other starts, begun on another potential, was made for 7 random cases of this sort (1 slower one had not ended, and may do worse). It changed none of 27 barriers by over 0.03 eV, and 1 more had a value in only one of the searches. Rearranged structures are only met by chance, and it met one over 0.1 eV below the usual search's lowest in none of those cases.", "In 4 random cases at steps, one more layer with a finer k-mesh and more vacuum changed barriers by a mean of 0.02 eV (4% of their mean size) and at most 0.05 eV, and adsorption energies by a mean of 0.01 eV (1% or less of their mean size) and at most 0.01 eV. It changed one case's Ehrlich–Schwoebel barriers by more, from +0.09 to -0.06 eV by a hop, and from -0.07 to -0.16 by exchange. Wider terraces weren't tried. "], "meanings": "An adsorption energy is from the clean slab and the free atom, and is negative where the atom binds. The terrace's hop runs along the step, between the first and second rows behind the edge's own. A barrier for descending counts from the lowest site at the brink, or from the terrace's if the brink has none. An Ehrlich–Schwoebel barrier is the descent's saddle less that of the terrace's hop. In an exchange the adatom takes the place of an atom of the edge, and pushes it out to the step's foot. Exchange on the terrace and along the foot isn't covered, though on some (100) faces it is the terrace's easier move.", "doubts": ["Some of these results are doubtful; see the notes after them."], "energies_eV": {"barrier for hopping on the terrace": {"r²SCAN+rVV10": 0.594, "PBEsol": 0.626}, "barrier for hopping along the step's foot": {"r²SCAN+rVV10": 0.347, "PBEsol": 0.351, "RPBE": 0.327}, "barrier for descending by a hop": {"r²SCAN+rVV10": 1.367, "PBEsol": 1.454, "RPBE": 1.256}, "Ehrlich–Schwoebel barrier, by a hop": {"r²SCAN+rVV10": 1.019, "PBEsol": 1.05}, "barrier for descending by exchange": {"r²SCAN+rVV10": 0.258, "PBEsol": 0.289, "RPBE": 0.213}, "Ehrlich–Schwoebel barrier, by exchange": {"r²SCAN+rVV10": -0.091, "PBEsol": -0.115}, "energy at the step's foot, from the terrace": {"r²SCAN+rVV10": -0.905, "PBEsol": -0.852, "RPBE": -0.742}, "adsorption energy at the step's foot": {"r²SCAN+rVV10": -5.648, "PBEsol": -6.107, "RPBE": -4.677}, "adsorption energy in the rearranged structure": {"r²SCAN+rVV10": -5.884}}, "not_found": ["RPBE has no barrier for hopping on the terrace, as it didn't converge on a saddle at the top of the path."], "agreement_between_methods": ["The barrier for hopping along the step's foot spans 0.024 eV among these 3 methods, or 7% of their mean size.", "The adsorption energy at the step's foot spans 1.430 eV among these 3 methods, or 26% of their mean size.", "Of descent by a hop and descent by exchange, descent by exchange is lower in r²SCAN+rVV10, PBEsol and RPBE.", "They agree on the sign of each energy that more than one of them gives."], "rates_per_second": {"about": "At 25, 100, 250 and 400 °C, for crossing one copy of that saddle from the site that its barrier counts from, by transition-state theory with no tunnelling or recrossing. Every method takes r²SCAN+rVV10's prefactors, which treat the adatom alone, on a held slab, as a quantum harmonic oscillator. The prefactors haven't been checked against measurements, and an error of 0.1 eV in a barrier changes a rate 49-fold at 25 °C and 5.6-fold at 400 °C.", "hopping on the terrace": {"prefactor": "1.8e12, 1.8e12, 1.8e12, 1.8e12 (from vibrations of 2.4, 2.4 and 3.9 THz at the site, and 3.1 and 4.0 THz across the saddle)", "r²SCAN+rVV10": "1.6e2, 1.7e4, 3.4e6, 6.4e7", "PBEsol": "4.7e1, 6.3e3, 1.7e6, 3.7e7", "fastest_over_slowest": "3.5, 2.7, 2, 1.7"}, "hopping along the step's foot": {"prefactor": "1.9e12, 1.9e12, 1.9e12, 1.9e12 (from vibrations of 2.1, 2.9 and 3.8 THz at the site, and 3.0 and 4.0 THz across the saddle)", "r²SCAN+rVV10": "2.6e6, 3.9e7, 8.7e8, 4.8e9", "PBEsol": "2.2e6, 3.5e7, 7.9e8, 4.5e9", "RPBE": "5.7e6, 7.3e7, 1.4e9, 6.8e9", "fastest_over_slowest": "2.5, 2.1, 1.7, 1.5"}, "descending by a hop": {"prefactor": "2.6e12, 2.6e12, 2.6e12, 2.6e12 (from vibrations of 2.3, 2.3 and 3.9 THz at the site, and 2.2 and 3.6 THz across the saddle)", "r²SCAN+rVV10": "2.1e-11, 9.0e-7, 1.8e-1, 1.5e2", "PBEsol": "6.9e-13, 6.0e-8, 2.6e-2, 3.4e1", "RPBE": "1.5e-9, 2.8e-5, 2.1e0, 1.0e3", "fastest_over_slowest": "2.2e3, 4.7e2, 81, 30"}, "descending by exchange": {"prefactor": "1.8e12, 1.8e12, 1.8e12, 1.8e12 (assumed to be that for hopping on the terrace, so these rates may be tenfold off or more)", "r²SCAN+rVV10": "7.8e7, 5.8e8, 5.8e9, 2.1e10", "PBEsol": "2.3e7, 2.2e8, 2.9e9, 1.2e10", "RPBE": "4.5e8, 2.4e9, 1.6e10, 4.5e10", "fastest_over_slowest": "19, 11, 5.4, 3.7"}}, "sites_and_saddles_in_r²SCAN+rVV10": {"terrace site": {"nearest_neighbours_A": "2 Cu at 2.49, 2 Cu at 2.51", "distance_beyond_the_edge's_row_A": -3.78, "height_over_the_edge's_row_A": 1.79, "most_displaced_atom_of_the_slab": "Cu, by 0.07 Å", "adatom's_Bader_charge_e": 1.1, "adatom's_Hirshfeld_moment_muB": 0.0, "change_in_the_work_function_eV": -0.75, "atoms_around_the_adatom_A": "Hf 0.00 0.00 0.00; Cu -1.30 -0.98 -1.88; Cu 1.32 -0.97 -1.88; Cu -1.29 1.56 -1.48; Cu 1.30 1.56 -1.48; Cu 0.01 0.58 -3.43"}, "saddle on the terrace": {"energy_over_the_terrace_site_eV": 0.594, "nearest_neighbours_A": "1 Cu at 2.34, 1 Cu at 2.36", "distance_beyond_the_edge's_row_A": -3.74, "height_over_the_edge's_row_A": 1.71, "most_displaced_atom_of_the_slab": "Cu, by 0.31 Å", "adatom's_Bader_charge_e": 1.12, "adatom's_Hirshfeld_moment_muB": 0.0, "change_in_the_work_function_eV": -0.7, "adatom's_rough_share_of_the_motion_along_the_path": 0.91, "atoms_around_the_adatom_A": "Hf 0.00 0.00 0.00; Cu 0.00 -1.21 -2.01; Cu 0.01 1.79 -1.54; Cu -2.42 -0.96 -1.69; Cu 2.43 1.44 -1.32; Cu 2.43 -0.98 -1.70; Cu -2.42 1.46 -1.33; Cu -1.25 0.55 -3.35; Cu 1.26 0.54 -3.35; Cu 0.01 -3.55 -2.20"}, "site at the brink": {"energy_over_the_terrace_site_eV": 0.245, "nearest_neighbours_A": "2 Cu at 2.49, 2 Cu at 2.53", "distance_beyond_the_edge's_row_A": -1.3, "height_over_the_edge's_row_A": 1.78, "most_displaced_atom_of_the_slab": "Cu, by 0.08 Å", "adatom's_Bader_charge_e": 1.06, "adatom's_Hirshfeld_moment_muB": 0.0, "change_in_the_work_function_eV": -0.75, "atoms_around_the_adatom_A": "Hf 0.00 0.00 0.00; Cu 1.30 -0.97 -1.89; Cu -1.30 -0.97 -1.88; Cu 1.27 1.57 -1.53; Cu -1.27 1.57 -1.53; Cu 0.00 0.62 -3.44"}, "saddle of the descent by a hop": {"energy_over_the_terrace_site_eV": 1.612, "nearest_neighbours_A": "2 Cu at 2.41", "distance_beyond_the_edge's_row_A": 0.66, "height_over_the_edge's_row_A": 1.85, "most_displaced_atom_of_the_slab": "Cu, by 0.09 Å", "adatom's_Bader_charge_e": 0.84, "adatom's_Hirshfeld_moment_muB": 0.63, "cell's_moment_muB": 0.65, "change_in_the_work_function_eV": -0.74, "adatom's_rough_share_of_the_motion_along_the_path": 0.92, "atoms_around_the_adatom_A": "Hf 0.00 0.00 0.00; Cu 1.33 -0.38 -1.97; Cu -1.34 -0.38 -1.97; Cu 0.00 1.25 -3.27; Cu -1.26 -2.81 -2.23; Cu 1.26 -2.81 -2.23; Cu 0.00 -1.31 -3.82"}, "saddle of the descent by exchange": {"energy_over_the_terrace_site_eV": 0.503, "nearest_neighbours_A": "1 Cu at 2.39, 1 Cu at 2.43, 1 Cu at 2.58, 1 Cu at 2.61", "distance_beyond_the_edge's_row_A": -1.12, "height_over_the_edge's_row_A": 1.5, "most_displaced_atom_of_the_slab": "Cu, by 0.73 Å", "adatom's_Bader_charge_e": 1.19, "adatom's_Hirshfeld_moment_muB": 0.0, "change_in_the_work_function_eV": -0.68, "adatom's_rough_share_of_the_motion_along_the_path": 0.33, "atoms_around_the_adatom_A": "Hf 0.00 0.00 0.00; Cu -0.82 -1.43 -1.72; Cu -0.73 2.04 -1.09; Cu 1.79 1.40 -1.24; Cu 1.76 -1.13 -1.57; Cu 0.47 0.39 -3.08; Cu -3.14 1.37 -1.23; Cu -1.96 0.40 -3.10; Cu -3.24 -1.11 -1.60; Cu 0.58 2.93 -2.81; Cu 0.53 -2.11 -3.57"}, "site at the step's foot": {"energy_over_the_terrace_site_eV": -0.905, "nearest_neighbours_A": "2 Cu at 2.54, 1 Cu at 2.57, 1 Cu at 2.58, 1 Cu at 2.59", "distance_beyond_the_edge's_row_A": 2.52, "height_over_the_edge's_row_A": 0.15, "most_displaced_atom_of_the_slab": "Cu, by 0.08 Å", "adatom's_Bader_charge_e": 1.25, "adatom's_Hirshfeld_moment_muB": 0.0, "change_in_the_work_function_eV": -0.54, "atoms_around_the_adatom_A": "Hf 0.00 0.00 0.00; Cu -1.31 -0.88 -1.98; Cu 1.30 -0.89 -1.99; Cu -0.01 -2.52 -0.52; Cu 1.28 1.59 -1.58; Cu -1.28 1.61 -1.57; Cu 2.47 -2.41 -0.49; Cu -2.49 -2.41 -0.50; Cu 0.00 0.61 -3.55"}, "saddle along the step's foot": {"energy_over_the_terrace_site_eV": -0.557, "nearest_neighbours_A": "1 Cu at 2.40, 1 Cu at 2.49, 1 Cu at 2.63, 1 Cu at 2.64", "distance_beyond_the_edge's_row_A": 2.34, "height_over_the_edge's_row_A": 0.22, "most_displaced_atom_of_the_slab": "Cu, by 0.30 Å", "adatom's_Bader_charge_e": 1.24, "adatom's_Hirshfeld_moment_muB": 0.0, "change_in_the_work_function_eV": -0.5, "adatom's_rough_share_of_the_motion_along_the_path": 0.83, "atoms_around_the_adatom_A": "Hf 0.00 0.00 0.00; Cu -0.01 -0.77 -2.28; Cu -0.01 1.81 -1.72; Cu 1.22 -2.27 -0.53; Cu -1.25 -2.26 -0.53; Cu 2.45 -0.64 -1.88; Cu -2.48 -0.63 -1.88; Cu 2.45 1.79 -1.59; Cu -2.47 1.80 -1.59; Cu 1.28 0.81 -3.62; Cu -1.30 0.81 -3.62; Cu -0.01 -3.25 -2.46"}, "rearranged structure": {"energy_over_the_terrace_site_eV": -1.14, "nearest_neighbours_A": "1 Cu at 2.59, 2 Cu at 2.63, 1 Cu at 2.64, 1 Cu at 2.65, 1 Cu at 2.68, 1 Cu at 2.73, 1 Cu at 2.74", "distance_beyond_the_edge's_row_A": -0.07, "height_over_the_edge's_row_A": 0.34, "most_displaced_atom_of_the_slab": "Cu, by 2.58 Å, with its neighbours 1 Cu at 2.40, 1 Cu at 2.41, 1 Cu at 2.42, 1 Cu at 2.43, 1 Hf at 2.68 Å", "adatom's_Bader_charge_e": 1.41, "adatom's_Hirshfeld_moment_muB": 0.0, "change_in_the_work_function_eV": -0.23, "atoms_around_the_adatom_A": "Hf 0.00 0.00 0.00; Cu 0.00 -2.50 -0.69; Cu -2.60 0.16 -0.32; Cu 2.61 0.15 -0.32; Cu -1.25 -0.81 -2.18; Cu 1.25 -0.82 -2.18; Cu 0.00 2.68 0.05; Cu 1.30 1.67 -1.72; Cu -1.30 1.70 -1.71; Cu -2.47 -2.29 -0.62; Cu 2.48 -2.30 -0.62; Cu 0.00 0.74 -3.71"}}, "clean_surface": {"work_function_eV": {"r²SCAN+rVV10": 4.56, "PBEsol": 4.6, "RPBE": 4.28}}, "free_atom": {"moment_muB": {"r²SCAN+rVV10": 2.0, "PBEsol": 2.0, "RPBE": 2.0}}, "notes_on_the_results": {"doubts": ["The search met a structure in which the atom has gone beneath the surface, or displaced or reacted with its atoms, and which is 0.24 eV lower in r²SCAN+rVV10 and 0.65 eV lower in RPBE. So any barriers are those of a metastable adatom. In r²SCAN+rVV10 that structure is the exchange's end."]}, "run_times": ["r²SCAN+rVV10 relaxation of a bulk metal in the DFT code (1 atoms): 8 s on 8 vCPUs (AMD EPYC).", "r²SCAN+rVV10 relaxation of a clean slab (80 atoms): 394 s on 16 vCPUs (AMD EPYC).", "search for sites and paths on the learned potential PET-MAD-S v1.6.0 (81 atoms): 280 s on 8 vCPUs (AMD EPYC).", "r²SCAN+rVV10 single points that steer the search in the DFT code, 6 runs (81 atoms): 200 to 1,111 s each on 16 vCPUs (AMD EPYC, AMD EPYC 9755, Intel Xeon, Intel Xeon Platinum 8259CL).", "search for sites and paths on the learned potential PET-MAD-S v1.6.0, corrected to the DFT points so far, 6 runs (81 atoms): 298 to 881 s each on 8 vCPUs (AMD EPYC).", "r²SCAN+rVV10 points that settle a minimum, and its search for lower states, in the DFT code, 4 runs (81 atoms): 786 to 2,883 s each on 16 vCPUs (AMD EPYC, Intel Xeon).", "r²SCAN+rVV10 points that settle a saddle, and its search for lower states, in the DFT code, 4 runs (81 atoms): 681 to 4,674 s each on 16 vCPUs (AMD EPYC, Intel Xeon).", "r²SCAN+rVV10 single point of a clean slab, with the search for lower states, in the DFT code (80 atoms): 399 s on 16 vCPUs (AMD EPYC).", "r²SCAN+rVV10 states of a free atom in the DFT code (1 atoms): 61 s on 8 vCPUs (AMD EPYC).", "r²SCAN+rVV10 single points for the adatom's vibrations in the DFT code, 6 runs (81 atoms): 360 to 2,278 s each on 16 vCPUs (AMD EPYC 9755, Intel Xeon, Intel Xeon 6975P-C).", "PBEsol relaxation of a bulk metal in the DFT code (1 atoms): 7 s on 8 vCPUs (AMD EPYC).", "PBEsol relaxation of a clean slab, 2 runs (80 atoms): 33 to 232 s each on 16 vCPUs (AMD EPYC).", "PBEsol single point of a clean slab, with the search for lower states, in the DFT code (80 atoms): 256 s on 16 vCPUs (AMD EPYC).", "PBEsol states of a free atom in the DFT code (1 atoms): 22 s on 8 vCPUs (AMD EPYC).", "PBEsol points that settle a minimum, and its search for lower states, in the DFT code, 3 runs (81 atoms): 379 to 975 s each on 16 vCPUs (AMD EPYC, Intel Xeon).", "PBEsol points that settle a saddle, and its search for lower states, in the DFT code, 4 runs (81 atoms): 421 to 2,779 s each on 16 vCPUs (AMD EPYC, Intel Xeon).", "RPBE relaxation of a bulk metal in the DFT code (1 atoms): 6 s on 8 vCPUs (AMD EPYC).", "RPBE relaxation of a clean slab, 2 runs (80 atoms): 34 to 230 s each on 16 vCPUs (AMD EPYC).", "RPBE single point of a clean slab, with the search for lower states, in the DFT code (80 atoms): 323 s on 16 vCPUs (AMD EPYC).", "RPBE states of a free atom in the DFT code (1 atoms): 27 s on 8 vCPUs (AMD EPYC).", "RPBE points that settle a minimum, and its search for lower states, in the DFT code, 4 runs (81 atoms): 342 to 532 s each on 16 vCPUs (AMD EPYC, Intel Xeon).", "RPBE points that settle a saddle, and its search for lower states, in the DFT code, 6 runs (81 atoms): 365 to 1,842 s each on 16 vCPUs (AMD EPYC, Intel Xeon).", "RPBE single points that steer the search in the DFT code (81 atoms): 318 s on 16 vCPUs (Intel Xeon)."]}